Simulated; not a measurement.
{"material": "amorphous Si₇₅Ca₂₅ oxynitride with 32% N", "family": "silicate glasses and oxynitrides", "design": {"base": "Si", "second": "Ca", "second_percent": 25, "third": null, "third_percent": 0, "fourth": null, "fourth_percent": 0, "nitrogen": 32}, "nominal_atomic_percent": {"Ca": 9.97, "N": 19.24, "O": 40.89, "Si": 29.9}, "method": "One cell of this glass, which learned potentials quenched from the melt and DFT then relaxed. One cell's values scatter about the glass's. Springs kept the hot anions from pairing. So fast a quench leaves more disorder than a real glass has, and the composition may really crystallise or unmix. VASP then calculated the cells in r²SCAN+rVV10 at one k-point, without spin. A cell counts as relaxed if no force is over 0.15 eV/Å. A learned potential proposes how the ions follow a strain or a field, and directions in which it slides are pinned. That can leave one cell's modulus a fifth too high. The moduli are Voigt's averages, an upper bound. Neighbours are counted within 1.32 times the cation's usual distance to its three nearest anions, and their means are over the cations. The mean bond length averages each kind of bond's median. The formation energy is from the elements' crystals and molecules, whose runs had their own cutoff and k-meshes, with no correction. The electrons' responses are plain r²SCAN's. The spectrum is of independent electrons on a finer mesh, with the empty bands raised by HSE06's shift. Tauc's line is fitted where α is 30,000 to 200,000 per cm, and no gap is given where it ends well below the cells' lowest transitions. The index is at 633 nm, from ε∞ in a finite field, with that spectrum's dispersion.", "check_against_measurements": {"summary": "Against measurements on dense films and bulk glasses of oxides and oxynitrides, this method's mean error, and its root-mean-square error in a change, were: density 1% low and 5% (45 cases); Young's modulus 18% low and 21% (29 cases); index 1% high and 3% (34 cases); dielectric constant κ 3% low and 37% (76 cases); Tauc gap 13% low and 23% (31 cases, and 1 with no value). Over amorphous materials of all sorts, they were 1% high and 2% for 50 bond lengths, and 1% high and 13% for 53 coordination numbers. No formation energy or thermal conductivity was compared.", "properties": {"density": {"bar": "met", "least_change_taken_as_resolved": "12%"}, "Young's modulus": {"bar": "missed, with an error in a change of 21% (23% among films), against a bar of 11% and 64% for predicting no change", "least_change_taken_as_resolved": "26%"}, "refractive index": {"bar": "missed, with an error in a change of 4.1% among films, against a bar of 3.5% and 19% for predicting no change", "least_change_taken_as_resolved": "7%"}, "dielectric constant κ": {"bar": "missed, with an error in a change of 37% (45% among films), against a bar of 15% and 90% for predicting no change", "least_change_taken_as_resolved": "45%"}, "Tauc gap": {"bar": "missed, with an error in a change of 23%, against a bar of 9% and 39% for predicting no change", "least_change_taken_as_resolved": "26%"}, "mean bond length": {"bar": "missed, with an error in a change of 2.7% among films, against a bar of 2% and 22% for predicting no change", "least_change_taken_as_resolved": "4%"}, "mean coordination number": {"bar": "missed, with an error in a change of 13% (15% among films), against a bar of 10% and 69% for predicting no change", "least_change_taken_as_resolved": "17%"}}}, "atoms_in_the_cell": {"Ca": 10, "N": 20, "O": 42, "Si": 31}, "density_g_per_cm3": 2.778, "youngs_modulus_gpa": 109.476, "mean_coordination": 4.512, "mean_bond_length_angstrom": 1.938, "formation_energy_ev_per_atom": -2.443, "bulk_modulus_gpa": 88.719, "shear_modulus_gpa": 42.29, "failures": [], "structure_from_the_learned_potential": {"cubic_cell_side_angstrom": 11.015, "positions_angstrom": {"Ca": [[0.613, 1.015, 2.398], [3.543, 8.274, 1.187], [7.227, 6.33, 9.389], [4.907, 2.83, 2.455], [1.986, 6.76, 6.873], [7.435, 10.941, 7.679], [7.311, 0.483, 0.718], [8.405, 3.41, 2.579], [5.974, 5.884, 5.836], [9.7, 0.507, 5.182]], "N": [[3.123, 0.758, 1.959], [0.28, 10.089, 9.306], [2.936, 6.152, 8.998], [9.443, 9.718, 7.027], [0.28, 3.669, 2.296], [7.631, 9.353, 1.581], [2.606, 2.285, 6.456], [8.631, 4.57, 8.872], [7.492, 10.069, 4.234], [5.54, 7.131, 1.596], [2.63, 4.164, 3.831], [3.675, 8.142, 6.022], [9.419, 7.828, 2.895], [4.827, 10.17, 0.352], [2.795, 0.472, 10.013], [2.061, 0.414, 4.442], [4.179, 3.627, 8.855], [7.477, 4.167, 5.713], [3.243, 10.772, 7.071], [4.58, 9.51, 8.683]], "O": [[6.848, 1.506, 2.8], [3.169, 4.609, 6.467], [0.257, 5.754, 8.746], [3.981, 5.014, 1.759], [5.142, 4.812, 4.102], [0.691, 3.796, 5.12], [1.131, 9.975, 0.567], [5.492, 5.908, 8.022], [4.896, 0.419, 4.078], [9.211, 5.305, 4.113], [0.579, 6.085, 3.753], [9.136, 6.981, 7.871], [4.733, 1.956, 0.167], [1.335, 7.609, 10.47], [9.43, 2.714, 4.692], [9.186, 1.721, 1.182], [10.263, 3.746, 10.881], [3.567, 9.339, 3.36], [6.706, 2.868, 9.866], [5.249, 2.923, 6.475], [10.136, 7.461, 5.448], [1.45, 5.072, 0.067], [4.948, 1.188, 8.668], [0.611, 0.245, 6.76], [6.381, 8.218, 10.364], [7.65, 7.902, 5.995], [9.819, 10.585, 3.114], [7.013, 1.296, 5.444], [0.415, 1.403, 10.899], [10.345, 5.97, 1.216], [9.988, 8.395, 0.17], [3.364, 6.842, 3.612], [5.268, 5.408, 10.511], [6.49, 4.33, 1.591], [5.824, 9.748, 6.342], [0.856, 8.526, 7.262], [6.934, 10.625, 9.708], [10.022, 4.804, 6.586], [7.636, 2.229, 7.584], [5.674, 7.967, 4.366], [8.006, 6.834, 0.647], [9.111, 1.879, 9.552]], "Si": [[9.977, 2.168, 10.895], [5.143, 2.482, 9.669], [3.853, 0.512, 0.472], [2.272, 3.628, 5.438], [3.76, 0.035, 8.666], [6.677, 8.937, 5.189], [3.374, 0.018, 3.465], [0.08, 9.859, 7.573], [1.518, 6.079, 9.802], [3.85, 3.241, 7.223], [9.202, 8.087, 6.631], [0.146, 4.592, 0.911], [8.078, 3.034, 8.962], [4.391, 5.378, 9.089], [5.683, 9.648, 10.0], [4.013, 8.124, 4.393], [5.473, 5.507, 1.148], [0.357, 8.888, 10.568], [9.11, 4.161, 5.362], [2.137, 0.63, 6.103], [4.276, 9.375, 6.968], [6.837, 2.76, 6.226], [1.187, 0.099, 10.324], [0.926, 4.46, 3.596], [3.827, 5.284, 3.382], [8.647, 9.477, 2.913], [6.532, 0.544, 4.052], [6.821, 8.004, 0.977], [10.086, 6.704, 4.021], [9.789, 5.433, 8.065], [9.445, 7.292, 1.245]]}}, "structure_relaxed_by_dft": {"cubic_cell_side_angstrom": 10.994, "positions_angstrom": {"Ca": [[0.595, 1.034, 2.402], [3.514, 8.258, 1.196], [7.221, 6.32, 9.372], [4.865, 2.812, 2.444], [1.96, 6.749, 6.846], [7.406, 10.939, 7.665], [7.283, 0.497, 0.713], [8.358, 3.407, 2.583], [5.974, 5.862, 5.811], [9.697, 0.504, 5.174]], "N": [[3.113, 0.766, 1.957], [0.264, 10.082, 9.301], [2.944, 6.175, 8.965], [9.422, 9.702, 7.009], [0.283, 3.657, 2.284], [7.614, 9.337, 1.578], [2.599, 2.283, 6.451], [8.614, 4.567, 8.868], [7.477, 10.049, 4.228], [5.514, 7.122, 1.594], [2.634, 4.145, 3.822], [3.661, 8.111, 6.012], [9.412, 7.813, 2.892], [4.816, 10.143, 0.36], [2.79, 0.474, 9.991], [2.038, 0.428, 4.436], [4.161, 3.628, 8.848], [7.476, 4.157, 5.679], [3.234, 10.742, 7.047], [4.57, 9.487, 8.67]], "O": [[6.816, 1.497, 2.795], [3.149, 4.613, 6.456], [0.27, 5.743, 8.727], [3.966, 4.995, 1.747], [5.146, 4.799, 4.083], [0.684, 3.792, 5.104], [1.137, 9.95, 0.578], [5.501, 5.888, 7.995], [4.87, 0.414, 4.088], [9.225, 5.288, 4.099], [0.606, 6.084, 3.732], [9.127, 6.969, 7.867], [4.731, 1.944, 0.171], [1.328, 7.594, 10.462], [9.422, 2.692, 4.674], [9.159, 1.731, 1.185], [10.263, 3.743, 10.843], [3.541, 9.323, 3.357], [6.698, 2.856, 9.847], [5.237, 2.941, 6.462], [10.145, 7.437, 5.451], [1.476, 5.061, 0.063], [4.936, 1.19, 8.642], [0.605, 0.264, 6.767], [6.375, 8.196, 10.341], [7.649, 7.864, 5.966], [9.805, 10.574, 3.105], [6.979, 1.289, 5.442], [0.419, 1.404, 10.902], [10.345, 5.964, 1.206], [9.955, 8.378, 0.165], [3.353, 6.826, 3.595], [5.268, 5.399, 10.482], [6.471, 4.311, 1.583], [5.819, 9.713, 6.337], [0.854, 8.519, 7.269], [6.924, 10.603, 9.693], [10.009, 4.791, 6.578], [7.626, 2.232, 7.564], [5.66, 7.949, 4.349], [7.985, 6.809, 0.655], [9.105, 1.869, 9.528]], "Si": [[9.962, 2.171, 10.878], [5.131, 2.482, 9.651], [3.84, 0.505, 0.473], [2.265, 3.616, 5.427], [3.749, 0.032, 8.641], [6.672, 8.909, 5.178], [3.35, 0.02, 3.463], [0.069, 9.854, 7.57], [1.531, 6.075, 9.781], [3.839, 3.244, 7.216], [9.194, 8.067, 6.622], [0.163, 4.585, 0.902], [8.068, 3.028, 8.944], [4.388, 5.38, 9.066], [5.67, 9.621, 9.985], [3.999, 8.104, 4.384], [5.458, 5.498, 1.141], [0.348, 8.873, 10.55], [9.109, 4.145, 5.347], [2.124, 0.632, 6.096], [4.263, 9.341, 6.96], [6.823, 2.762, 6.207], [1.186, 0.102, 10.315], [0.932, 4.452, 3.579], [3.822, 5.268, 3.37], [8.636, 9.46, 2.903], [6.508, 0.534, 4.049], [6.803, 7.988, 0.98], [10.088, 6.695, 4.013], [9.779, 5.419, 8.057], [9.425, 7.272, 1.245]]}}, "run_times": ["melt and quench on the learned potential PET-MAD-S 1.6 (with VASP's single points, to correct its pressure), 6 runs (95 to 103 atoms): 7,524 to 8,215 s each on 4 vCPUs (AMD EPYC).", "r²SCAN+rVV10 relaxation in VASP, 6 runs (95 to 103 atoms): 365 to 679 s each on 16 vCPUs (AMD EPYC).", "r²SCAN response to a field in VASP, 4 runs (95 to 103 atoms): 1,269 to 2,662 s each on 16 vCPUs (AMD EPYC, Intel Xeon).", "r²SCAN+rVV10 force constants in VASP, 4 runs (95 to 103 atoms): 347 to 1,013 s each on 16 vCPUs (AMD EPYC, Intel Xeon).", "r²SCAN+rVV10 elastic constants in VASP, 6 runs (95 to 103 atoms): 556 to 1,451 s each on 16 vCPUs (AMD EPYC, Intel Xeon).", "HSE06 levels in VASP, 4 runs (95 to 103 atoms): 133 to 219 s each on 16 vCPUs (AMD EPYC, Intel Xeon).", "r²SCAN optical spectrum in VASP, 4 runs (95 to 103 atoms): 602 to 961 s each on 16 vCPUs (AMD EPYC)."]}